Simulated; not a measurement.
{"formula": "Li6Pt2Cu", "space_group": "R-3m", "property": "orbital make-up of the electronic states", "method": {"name": "r²SCAN, with Löwdin's projections of the states", "program": "our DFT code", "known_error": "In our tests on 61 crystals, our DFT code and VASP agreed within 0.05 eV on a centre and 1 point on a share nine times in ten, but another choice of orbitals often changes a share by 10 to 60% of itself, and typically moves a centre by 0.1 eV, or by 0.3 for an early metal's d and 0.7 for a metal's p."}, "notes": ["Our DFT code projects the states on free atoms' orbitals, made orthogonal by Löwdin's method, and our own script averages over energy, so counts and shares are approximate.", "A shell's centre is the mean energy of the middle 80% of its filled states, over all its element's atoms, and its marks are the means around their 10% and 90% points. Its count includes its share of the bonds, so a formally empty shell has one too.", "Energies are from the Fermi level, and states are counted down to −12 eV. A shell may have gaps between its marks, so its centre is a mean and needn't be a level. Weight in a distant band can pull a mark far out, and the centre too.", "Densities of states are of both spins, and are converged to about 5%, except beside narrow peaks and in dips. Those at the Fermi level are averaged over about 0.1 eV, so beside a steep edge they take in its tail.", "These states are calculated without spin–orbit coupling, which would split Pt 5d."], "caution": "Some of these results are doubtful; see the notes after them.", "values": {"filled_shells": {"Pt 5d": {"electrons_per_atom": 9.4, "centre_eV": -2.99, "lower_mark_eV": -4.0, "upper_mark_eV": -1.7}, "Cu 3d": {"electrons_per_atom": 9.8, "centre_eV": -2.79, "lower_mark_eV": -3.7, "upper_mark_eV": -1.9}}, "states_at_the_fermi_level_per_eV_per_atom": 0.26, "mean_states_per_eV_per_atom_in_ranges_from_the_fermi_level": {"−1.5 to 0 eV": 0.25, "−0.3 to 0 eV": 0.25, "0 to 0.3 eV": 0.27, "0 to 1.5 eV": 0.33}, "shares_at_the_fermi_level_percent": {"Pt 5d": 16, "Cu 3d": 4, "the rest": 80}, "states_at_the_fermi_level_per_eV_per_atom_of_its_element": {"Pt 5d": 0.18, "Cu 3d": 0.091}}, "structure": {"cell": {"a": 7.317, "c": 7.738}, "sites": [["Li", "18f", 0.3315, 0, 0], ["Pt", "6c", 0, 0, 0.1743], ["Cu", "3b", 0, 0, 0.5]], "relaxed_in": "r²SCAN", "starting_structure": "a calculated one from the Alexandria database"}, "ground_state": {"method": "r²SCAN", "program": "our DFT code", "energy_above_hull_meV_per_atom": 0, "magnetic_order": "none"}, "notes_on_the_results": {"notes": ["Within 1.5 eV of the Fermi level the density of states, per eV and atom and averaged over about 0.1 eV, is highest (0.57) at the lower end of that range. Within 1.5 eV of the Fermi level it is lowest (0.18) at −1.00 eV.", "The rest of the states lies in shells that aren't named, such as most elements' outer s, or in no orbital, as between the atoms. At the Fermi level it is so large that the named shells are a poor description. Most metals' empty p shells aren't projected on, so their neighbours' counts and shares take in part of that weight."]}, "run_times": {"this_property": ["Our DFT code, r²SCAN single point with density of states (9 atoms, 7×7×7 k-mesh, 14×14×14 k-mesh for the density of states): 13 s on 16 vCPUs (Intel Xeon)."]}}